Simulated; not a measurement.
{"material": "Cu on BP(001)", "family": "semiconductors under one contact", "design": {"semiconductor": "BP", "face": "(001)", "contact": "Cu"}, "name": "Cu on BP(001)", "semiconductor": "BP", "semiconductor_face": "(001)", "contact": "Cu", "contact_structure": "fcc", "contact_space_group": "Fm-3m", "spin": "none, so any magnetic order is left out", "terminating_element": null, "segregated_element": null, "method": "Periodic cells of alternating semiconductor and contact, each with two interfaces and its own orientation of the contact, which takes the strain. The learned potential PET-MAD chose each cell's endings and arrangement. Our DFT code then relaxed all but the semiconductor's middle in r²SCAN (PAW, 480 eV). A barrier joins r²SCAN's Fermi level to the bulk's HSE06 band edges through the electrostatic potential in that middle, with spin–orbit coupling in the valence edge. It and the interface energy are means of the cell's two interfaces. The interface energy is against the bulk semiconductor and the strained contact, whose strain energy is the learned potential's, at the chemical potentials given, which are in the middle of any range that is left free, and against the pure element for any added atoms. That with no reservoir has each cell at the potentials that favour it least, of those that the two crystals allow. A relaxation has settled once its forces are under 0.12 eV/Å and the next step promises under 0.03 eV, or once they are under 0.35 eV/Å and two steps have gained under 0.03 eV.", "check_against_measurements": {"summary": "The calculated electron barriers were compared with 84 published values, for cleanly laid metals and a few silicides on 16 semiconductors, and their difference between two semiconductors under one contact was 0.42 eV off (root mean square), or 0.38 eV without two partly finished cases. Diamond, SiC, GaN and ZnO were then set aside, as their barriers had been 0.6 to 1.2 eV off in separate checks of changing the contact, and on the other eleven it was 0.30 eV off, against 0.58 eV for predicting none, with barriers that were 0.16 eV too low on average, and nearly 0.4 eV on ZnS, ZnTe and CdTe. The difference between two contacts on one III–V crystal was worse than predicting none, and so was that between two nitrides or other such compounds on Si or Ge. On Ge, counting a later comparison, six of the seven contacts that were calculated under 0.35 eV measure 0.49 to 0.60. The ordered alloys, InAs, GaSb, AlSb, AlP, BP, BAs, BeTe, CdSe, the polar faces of CdS, compound contacts on any of these but Si and Ge, hole barriers, interface energies and the effect of changing the face are unchecked.", "properties": {"electron barrier": {"bar": "missed, with an error in a change of 0.42 eV, against a bar of 0.40 and 1.50 for predicting no change, once two partly finished cases are counted", "least_change_taken_as_resolved": "0.45 eV"}}, "failed": {"a barrier's change between two contacts on one III–V crystal": "an error in a change of 0.22 eV, against a bar of 0.40 and 0.17 for predicting no change", "a barrier's change between two nitrides or other such compounds on Si or Ge": "an error in a change of 0.36 eV, against a bar of 0.40 and 0.26 for predicting no change"}}, "notes": ["every interface is clean and at 0 K; the search lets the outer 3 to 4 Å of each crystal mix, which for a reactive metal can take up most or all of the contact, as that may be only 11 Å thick", "the search is short and can miss the lowest arrangement, and the barriers have no image lowering or band bending", "the k-mesh is shifted to leave out the zone's centre, so states at a band's very edge aren't sampled; a negative barrier means that the Fermi level lies in the band, and its size is rough", "VASP supplied the band edges' small steps from the k-mesh to the true extrema, and the spin–orbit shift"], "caution": "Some of these results are doubtful; see the notes after them.", "electron_barrier_eV": 1.17, "hole_barrier_eV": 0.78, "hse06_band_gap_eV": 1.95, "interface_energy_J_per_m2": 1.35, "interface_energy_with_no_reservoir_J_per_m2": 1.73, "values_are": "means over the cells", "cells_without_a_result": 0, "barrier_standard_error_eV": 0.1, "barrier_standard_error_is": "from the 0.14 eV by which such a contact's cells usually scatter", "chemical_potentials_against_the_elements_eV": {"B": -0.48, "P": -0.48, "Cu": 0.0}, "cells": [{"contact_face": "(100)", "contact_strains_percent": [0.2, 0.2], "area_angstrom2": 51.3, "formula": "B45Cu64P50", "electron_barrier_eV": 1.19, "hole_barrier_eV": 0.76, "interface_energy_J_per_m2": 1.43, "k_mesh": [4, 4, 1], "largest_force_eV_per_angstrom": 0.051, "relaxation_settled": true, "thickest_mixed_layer_angstrom": 0.0, "contact_atoms": 64, "contact_atoms_over_3.6_angstrom_from_the_semiconductors": 46, "structure_from_the_learned_potential": {"lattice_angstrom": [[3.205, 6.409, 0.0], [-6.409, 3.205, 0.0], [1.609, -0.803, 36.867]], "species": ["Cu", "Cu", "Cu", "Cu", "Cu", "Cu", "Cu", "Cu", "Cu", "Cu", "Cu", "Cu", "Cu", "Cu", "Cu", "Cu", "P", "P", "P", "P", "P", "B", "B", "B", "B", "B", "P", "P", "P", "P", "P", "B", "B", "B", "B", "B", "P", "P", "P", "P", "P", "B", "B", "B", "B", "B", "P", "P", "P", "P", "P", "B", "B", "B", "B", "B", "P", "P", "P", "P", "P", "B", "B", "B", "B", "B", "P", "P", "P", "P", "P", "B", "B", "B", "B", "B", "P", "P", "P", "P", "P", "B", "B", "B", "B", "B", "P", "P", "P", "P", "P", "B", "B", "B", "B", "B", "P", "P", "P", "P", "P", "B", "B", "B", "B", "B", "P", "P", "P", "P", "P", "Cu", "Cu", "Cu", "Cu", "Cu", "Cu", "Cu", "Cu", "Cu", "Cu", "Cu", "Cu", "Cu", "Cu", "Cu", "Cu", "Cu", "Cu", "Cu", "Cu", "Cu", "Cu", "Cu", "Cu", "Cu", "Cu", "Cu", "Cu", "Cu", "Cu", "Cu", "Cu", "Cu", "Cu", "Cu", "Cu", "Cu", "Cu", "Cu", "Cu", "Cu", "Cu", "Cu", "Cu", "Cu", "Cu", "Cu", "Cu"], "cartesian_positions_angstrom": [[0.782, 7.208, -14.047], [-3.985, 5.611, -14.046], [0.001, 1.602, -13.993], [-2.39, 8.798, -13.964], [-0.81, 4.019, -13.966], [1.604, 4.807, -13.965], [-3.202, 3.205, -13.895], [-1.6, 6.409, -13.886], [-4.725, 4.219, -12.236], [-1.681, 2.189, -12.237], [2.52, 6.285, -12.208], [0.69, 3.328, -12.208], [-3.314, 6.951, -12.113], [0.114, 5.869, -12.112], [-1.985, 4.6, -11.841], [-1.217, 8.216, -11.836], [-1.599, 6.406, -10.374], [1.611, 6.908, -10.202], [-4.811, 5.908, -10.202], [-1.624, 2.876, -10.114], [-4.779, 3.528, -10.114], [-0.019, 6.467, -9.144], [-3.182, 6.353, -9.146], [0.014, 3.112, -9.06], [-0.009, 0.091, -9.06], [-3.202, 3.205, -8.998], [0.033, 4.81, -8.035], [-3.232, 8.009, -8.034], [-0.058, 8.003, -7.909], [-3.143, 4.817, -7.91], [0.002, 1.602, -7.835], [1.605, 4.808, -6.85], [-1.648, 8.007, -6.813], [-1.552, 4.815, -6.814], [-1.632, 1.601, -6.772], [-4.773, 4.811, -6.772], [-4.81, 3.197, -5.664], [1.614, 3.22, -5.672], [1.594, 6.396, -5.672], [-1.597, 3.215, -5.666], [-1.601, 6.41, -5.672], [-0.002, 6.409, -4.533], [-3.203, 3.205, -4.532], [-3.2, 6.41, -4.533], [-0.004, -0.0, -4.534], [0.006, 3.206, -4.535], [-3.205, 1.602, -3.399], [-3.205, 4.807, -3.399], [-3.205, 8.012, -3.399], [0.0, 1.602, -3.399], [0.0, 4.807, -3.399], [1.602, 4.807, -2.266], [-1.602, 1.602, -2.266], [-1.602, 4.807, -2.266], [-1.602, 8.012, -2.266], [-4.807, 4.807, -2.266], [1.602, 6.409, -1.133], [-1.602, 3.205, -1.133], [-1.602, 6.409, -1.133], [-4.807, 3.205, -1.133], [1.602, 3.205, -1.133], [-3.205, 6.409, 0.0], [0.0, 0.0, 0.0], [0.0, 3.205, 0.0], [0.0, 6.409, 0.0], [-3.205, 3.205, 0.0], [-3.205, 8.012, 1.133], [0.0, 1.602, 1.133], [0.0, 4.807, 1.133], [-3.205, 1.602, 1.133], [-3.205, 4.807, 1.133], [-1.602, 4.807, 2.266], [-1.602, 8.012, 2.266], [-4.807, 4.807, 2.266], [1.602, 4.807, 2.266], [-1.602, 1.602, 2.266], [-1.602, 6.409, 3.399], [-4.807, 3.205, 3.399], [1.602, 3.205, 3.399], [1.602, 6.409, 3.399], [-1.602, 3.205, 3.399], [0.0, 3.201, 4.534], [0.001, 6.405, 4.535], [-3.205, 3.205, 4.533], [-3.206, 6.413, 4.535], [-0.0, 0.003, 4.534], [0.013, 4.797, 5.672], [-3.197, 1.598, 5.666], [-3.214, 4.81, 5.666], [-3.219, 8.02, 5.672], [-0.0, 1.602, 5.673], [-1.606, 8.043, 6.773], [-1.6, 4.776, 6.773], [-1.596, 1.554, 6.815], [-4.814, 4.855, 6.815], [1.602, 4.807, 6.85], [-1.605, 6.409, 7.837], [-4.817, 3.263, 7.911], [-1.595, 3.145, 7.911], [1.603, 6.378, 8.035], [1.598, 3.236, 8.035], [-3.206, 3.203, 9.0], [-3.116, 6.421, 9.061], [-0.094, 6.396, 9.062], [-6.354, 3.225, 9.146], [-0.059, 3.184, 9.146], [-2.886, 4.782, 10.114], [-0.327, 8.034, 10.114], [-2.708, 8.004, 10.201], [-0.503, 4.812, 10.204], [-0.001, 1.602, 10.373], [-4.601, 4.425, 11.841], [-1.808, 1.987, 11.839], [0.539, 3.32, 12.109], [2.666, 6.294, 12.112], [0.128, 5.727, 12.207], [-3.329, 7.092, 12.208], [-2.184, 4.726, 12.234], [-1.015, 8.091, 12.238], [0.005, 1.602, 13.882], [-3.202, 3.204, 13.894], [1.605, 4.806, 13.964], [-4.016, 5.596, 13.967], [0.818, 7.222, 13.966], [-1.6, 6.409, 13.994], [-0.794, 3.988, 14.046], [-2.404, 8.83, 14.047], [-4.801, 4.015, 15.752], [-0.781, 8.019, 15.758], [-1.599, 2.393, 15.75], [2.402, 6.424, 15.757], [-3.207, 7.207, 15.772], [-2.415, 4.798, 15.756], [0.011, 5.61, 15.772], [0.812, 3.188, 15.759], [-2.398, 8.816, 17.538], [-1.599, 6.408, 17.537], [0.808, 7.213, 17.547], [1.61, 4.806, 17.543], [-3.999, 5.603, 17.55], [-3.2, 3.206, 17.542], [-0.799, 4.001, 17.535], [0.006, 1.599, 17.548], [-3.196, 7.209, 19.324], [-2.392, 4.804, 19.331], [0.005, 5.606, 19.318], [0.805, 3.205, 19.318], [-4.799, 4.002, 19.332], [-0.794, 8.01, 19.319], [-1.596, 2.403, 19.326], [2.407, 6.407, 19.331], [-4.0, 5.613, 21.096], [-3.189, 3.186, 21.112], [-0.782, 4.002, 21.115], [-0.0, 1.616, 21.109], [-2.393, 8.804, 21.098], [-1.58, 6.413, 21.109], [0.798, 7.21, 21.114], [1.595, 4.799, 21.108]]}, "structure_relaxed_in_r2scan": {"lattice_angstrom": [[3.205, 6.409, 0.0], [-6.409, 3.205, 0.0], [1.606, -0.813, 36.85]], "species": ["Cu", "Cu", "Cu", "Cu", "Cu", "Cu", "Cu", "Cu", "Cu", "Cu", "Cu", "Cu", "Cu", "Cu", "Cu", "Cu", "P", "P", "P", "P", "P", "B", "B", "B", "B", "B", "P", "P", "P", "P", "P", "B", "B", "B", "B", "B", "P", "P", "P", "P", "P", "B", "B", "B", "B", "B", "P", "P", "P", "P", "P", "B", "B", "B", "B", "B", "P", "P", "P", "P", "P", "B", "B", "B", "B", "B", "P", "P", "P", "P", "P", "B", "B", "B", "B", "B", "P", "P", "P", "P", "P", "B", "B", "B", "B", "B", "P", "P", "P", "P", "P", "B", "B", "B", "B", "B", "P", "P", "P", "P", "P", "B", "B", "B", "B", "B", "P", "P", "P", "P", "P", "Cu", "Cu", "Cu", "Cu", "Cu", "Cu", "Cu", "Cu", "Cu", "Cu", "Cu", "Cu", "Cu", "Cu", "Cu", "Cu", "Cu", "Cu", "Cu", "Cu", "Cu", "Cu", "Cu", "Cu", "Cu", "Cu", "Cu", "Cu", "Cu", "Cu", "Cu", "Cu", "Cu", "Cu", "Cu", "Cu", "Cu", "Cu", "Cu", "Cu", "Cu", "Cu", "Cu", "Cu", "Cu", "Cu", "Cu", "Cu"], "cartesian_positions_angstrom": [[0.778, 7.215, -14.047], [-3.976, 5.606, -14.042], [0.001, 1.607, -13.994], [-2.397, 8.794, -13.962], [-0.804, 4.027, -13.962], [1.605, 4.813, -13.971], [-3.195, 3.205, -13.897], [-1.599, 6.408, -13.873], [-4.718, 4.208, -12.242], [-1.687, 2.186, -12.232], [2.511, 6.288, -12.214], [0.704, 3.324, -12.221], [-3.311, 6.962, -12.125], [0.112, 5.858, -12.131], [-1.972, 4.59, -11.822], [-1.221, 8.215, -11.829], [-1.602, 6.402, -10.363], [1.623, 6.878, -10.191], [-4.824, 5.943, -10.194], [-1.626, 2.882, -10.106], [-4.78, 3.528, -10.111], [-0.017, 6.454, -9.142], [-3.186, 6.363, -9.142], [0.008, 3.119, -9.052], [-0.004, 0.084, -9.053], [-3.204, 3.205, -9.005], [0.028, 4.807, -8.019], [-3.231, 8.01, -8.017], [-0.058, 8.004, -7.914], [-3.143, 4.814, -7.912], [0.004, 1.601, -7.838], [1.602, 4.807, -6.844], [-1.645, 8.008, -6.81], [-1.556, 4.812, -6.81], [-1.631, 1.598, -6.776], [-4.774, 4.81, -6.774], [-4.808, 3.2, -5.663], [1.613, 3.216, -5.673], [1.594, 6.398, -5.673], [-1.598, 3.209, -5.664], [-1.602, 6.41, -5.672], [-0.002, 6.409, -4.534], [-3.203, 3.205, -4.532], [-3.201, 6.409, -4.533], [-0.004, -0.001, -4.535], [0.006, 3.205, -4.535], [-3.205, 1.602, -3.399], [-3.205, 4.807, -3.399], [-3.205, 8.012, -3.399], [0.0, 1.602, -3.399], [0.0, 4.807, -3.399], [1.602, 4.807, -2.266], [-1.602, 1.602, -2.266], [-1.602, 4.807, -2.266], [-1.602, 8.012, -2.266], [-4.807, 4.807, -2.266], [1.602, 6.409, -1.133], [-1.602, 3.205, -1.133], [-1.602, 6.409, -1.133], [-4.807, 3.205, -1.133], [1.602, 3.205, -1.133], [-3.205, 6.409, 0.0], [0.0, 0.0, 0.0], [0.0, 3.205, 0.0], [0.0, 6.409, 0.0], [-3.205, 3.205, 0.0], [-3.205, 8.012, 1.133], [0.0, 1.602, 1.133], [0.0, 4.807, 1.133], [-3.205, 1.602, 1.133], [-3.205, 4.807, 1.133], [-1.602, 4.807, 2.266], [-1.602, 8.012, 2.266], [-4.807, 4.807, 2.266], [1.602, 4.807, 2.266], [-1.602, 1.602, 2.266], [-1.602, 6.409, 3.399], [-4.807, 3.205, 3.399], [1.602, 3.205, 3.399], [1.602, 6.409, 3.399], [-1.602, 3.205, 3.399], [-0.0, 3.203, 4.534], [0.001, 6.405, 4.535], [-3.205, 3.205, 4.532], [-3.206, 6.415, 4.535], [-0.0, 0.003, 4.534], [0.011, 4.799, 5.673], [-3.201, 1.6, 5.664], [-3.209, 4.811, 5.664], [-3.216, 8.021, 5.672], [-0.0, 1.603, 5.671], [-1.607, 8.043, 6.775], [-1.599, 4.778, 6.775], [-1.597, 1.559, 6.809], [-4.812, 4.853, 6.809], [1.602, 4.808, 6.844], [-1.604, 6.411, 7.84], [-4.816, 3.266, 7.911], [-1.595, 3.146, 7.91], [1.603, 6.383, 8.018], [1.6, 3.234, 8.018], [-3.205, 3.206, 9.0], [-3.122, 6.418, 9.056], [-0.085, 6.405, 9.054], [-6.364, 3.226, 9.143], [-0.047, 3.19, 9.142], [-2.891, 4.781, 10.105], [-0.315, 8.041, 10.104], [-2.737, 7.998, 10.197], [-0.468, 4.828, 10.197], [0.0, 1.607, 10.364], [-4.592, 4.444, 11.822], [-1.816, 1.965, 11.822], [0.557, 3.317, 12.13], [2.655, 6.296, 12.127], [0.126, 5.709, 12.227], [-3.326, 7.111, 12.226], [-2.182, 4.723, 12.227], [-1.019, 8.096, 12.226], [0.004, 1.599, 13.87], [-3.202, 3.203, 13.894], [1.604, 4.806, 13.984], [-4.017, 5.595, 13.961], [0.82, 7.222, 13.965], [-1.6, 6.407, 13.992], [-0.801, 3.982, 14.049], [-2.396, 8.837, 14.046], [-4.801, 4.019, 15.749], [-0.784, 8.016, 15.758], [-1.6, 2.387, 15.751], [2.402, 6.423, 15.755], [-3.203, 7.203, 15.771], [-2.413, 4.798, 15.761], [0.006, 5.61, 15.78], [0.812, 3.184, 15.752], [-2.4, 8.816, 17.533], [-1.599, 6.406, 17.548], [0.802, 7.21, 17.548], [1.608, 4.802, 17.541], [-3.995, 5.603, 17.544], [-3.199, 3.199, 17.536], [-0.796, 3.994, 17.537], [0.005, 1.598, 17.54], [-3.197, 7.207, 19.316], [-2.396, 4.8, 19.321], [0.002, 5.599, 19.317], [0.808, 3.198, 19.304], [-4.797, 4.003, 19.312], [-0.797, 8.007, 19.312], [-1.599, 2.397, 19.316], [2.406, 6.406, 19.313], [-4.002, 5.607, 21.086], [-3.189, 3.182, 21.099], [-0.781, 3.992, 21.104], [-0.001, 1.609, 21.087], [-2.396, 8.803, 21.08], [-1.581, 6.407, 21.102], [0.793, 7.206, 21.105], [1.593, 4.795, 21.096]]}}, {"contact_face": "(111)", "contact_strains_percent": [6.2, -4.8], "area_angstrom2": 61.6, "formula": "B54Cu77P60", "electron_barrier_eV": 1.14, "hole_barrier_eV": 0.8, "interface_energy_J_per_m2": 1.27, "rough_electron_barriers_at_the_semiconductors_upper_and_lower_faces_from_the_field_in_its_middle_eV": [1.01, 1.28], "k_mesh": [4, 4, 1], "largest_force_eV_per_angstrom": 0.081, "relaxation_settled": true, "thickest_mixed_layer_angstrom": 0.0, "contact_atoms": 77, "contact_atoms_over_3.6_angstrom_from_the_semiconductors": 55, "structure_from_the_learned_potential": {"lattice_angstrom": [[6.409, 0.0, 0.0], [0.0, 9.614, 0.0], [-0.055, 0.842, 36.608]], "species": ["Cu", "Cu", "Cu", "Cu", "Cu", "Cu", "Cu", "Cu", "Cu", "Cu", "Cu", "Cu", "Cu", "Cu", "Cu", "Cu", "Cu", "Cu", "Cu", "Cu", "Cu", "Cu", "P", "P", "P", "P", "P", "P", "B", "B", "B", "B", "B", "B", "P", "P", "P", "P", "P", "P", "B", "B", "B", "B", "B", "B", "P", "P", "P", "P", "P", "P", "B", "B", "B", "B", "B", "B", "P", "P", "P", "P", "P", "P", "B", "B", "B", "B", "B", "B", "P", "P", "P", "P", "P", "P", "B", "B", "B", "B", "B", "B", "P", "P", "P", "P", "P", "P", "B", "B", "B", "B", "B", "B", "P", "P", "P", "P", "P", "P", "B", "B", "B", "B", "B", "B", "P", "P", "P", "P", "P", "P", "B", "B", "B", "B", "B", "B", "P", "P", "P", "P", "P", "P", "B", "B", "B", "B", "B", "B", "P", "P", "P", "P", "P", "P", "Cu", "Cu", "Cu", "Cu", "Cu", "Cu", "Cu", "Cu", "Cu", "Cu", "Cu", "Cu", "Cu", "Cu", "Cu", "Cu", "Cu", "Cu", "Cu", "Cu", "Cu", "Cu", "Cu", "Cu", "Cu", "Cu", "Cu", "Cu", "Cu", "Cu", "Cu", "Cu", "Cu", "Cu", "Cu", "Cu", "Cu", "Cu", "Cu", "Cu", "Cu", "Cu", "Cu", "Cu", "Cu", "Cu", "Cu", "Cu", "Cu", "Cu", "Cu", "Cu", "Cu", "Cu", "Cu"], "cartesian_positions_angstrom": [[4.306, 7.331, -14.25], [1.378, 3.814, -14.254], [3.703, 4.702, -14.239], [0.804, 1.211, -14.208], [6.057, 5.567, -14.219], [3.147, 2.049, -14.196], [1.977, 6.495, -14.187], [4.881, 0.354, -14.162], [0.209, 8.181, -14.148], [2.542, 9.026, -14.147], [5.454, 2.916, -14.147], [2.91, 3.47, -12.234], [1.196, 5.244, -12.24], [3.499, 6.174, -12.229], [5.21, 4.391, -12.217], [4.095, 8.702, -12.182], [2.325, 0.922, -12.178], [0.007, 0.031, -12.171], [0.641, 2.673, -12.147], [5.767, 6.948, -12.139], [1.683, 7.784, -11.864], [4.711, 1.84, -11.854], [1.614, 9.475, -10.288], [4.8, 0.135, -10.288], [1.604, 3.688, -10.181], [4.811, 5.926, -10.181], [1.593, 6.056, -10.13], [4.82, 3.544, -10.127], [0.002, 9.615, -9.169], [3.207, 9.616, -9.15], [3.218, 6.313, -9.047], [3.194, 3.299, -9.044], [6.396, 6.323, -9.037], [0.02, 3.29, -9.035], [3.225, 8.0, -8.011], [0.022, 1.609, -8.007], [3.189, 1.616, -8.007], [6.392, 8.006, -8.01], [3.207, 4.807, -7.815], [6.411, 4.807, -7.815], [1.604, 8.002, -6.862], [4.809, 1.612, -6.859], [4.809, 8.002, -6.838], [1.605, 1.612, -6.835], [1.604, 4.811, -6.718], [4.809, 4.806, -6.718], [1.603, 3.185, -5.649], [1.603, 6.436, -5.654], [1.605, -0.004, -5.707], [4.808, 3.18, -5.655], [4.809, 6.43, -5.649], [4.807, 0.001, -5.708], [3.206, 0.0, -4.554], [3.206, 3.192, -4.523], [3.206, 6.422, -4.523], [6.41, 0.0, -4.556], [6.409, 3.193, -4.522], [6.411, 6.422, -4.522], [3.205, 1.602, -3.399], [3.205, 4.807, -3.399], [3.205, 8.012, -3.399], [6.409, 1.602, -3.399], [6.409, 4.807, -3.399], [6.409, 8.012, -3.399], [4.807, 8.012, -2.266], [4.807, 1.602, -2.266], [4.807, 4.807, -2.266], [1.602, 8.012, -2.266], [1.602, 1.602, -2.266], [1.602, 4.807, -2.266], [4.807, 9.614, -1.133], [4.807, 3.205, -1.133], [4.807, 6.409, -1.133], [1.602, 9.614, -1.133], [1.602, 3.205, -1.133], [1.602, 6.409, -1.133], [0.0, 6.409, 0.0], [0.0, 0.0, 0.0], [0.0, 3.205, 0.0], [3.205, 6.409, 0.0], [3.205, 0.0, 0.0], [3.205, 3.205, 0.0], [0.0, 8.012, 1.133], [0.0, 1.602, 1.133], [0.0, 4.807, 1.133], [3.205, 8.012, 1.133], [3.205, 1.602, 1.133], [3.205, 4.807, 1.133], [1.602, 4.807, 2.266], [1.602, 8.012, 2.266], [1.602, 1.602, 2.266], [4.807, 4.807, 2.266], [4.807, 8.012, 2.266], [4.807, 1.602, 2.266], [1.602, 6.409, 3.399], [1.602, 0.0, 3.399], [1.602, 3.205, 3.399], [4.807, 6.409, 3.399], [4.807, 0.0, 3.399], [4.807, 3.205, 3.399], [3.201, 3.206, 4.534], [3.214, 6.409, 4.534], [3.214, -0.0, 4.536], [0.003, 3.203, 4.534], [-0.01, 6.409, 4.536], [-0.009, -0.0, 4.534], [3.211, 4.809, 5.67], [3.217, 8.009, 5.67], [3.206, 1.603, 5.67], [-0.004, 4.805, 5.669], [-0.015, 8.013, 5.67], [-0.008, 1.6, 5.67], [1.601, 8.011, 6.76], [1.603, 4.834, 6.79], [1.598, 1.575, 6.79], [4.803, 1.631, 6.818], [4.808, 4.778, 6.818], [4.805, 8.011, 6.848], [1.6, 3.204, 7.857], [1.608, 6.47, 7.929], [1.591, 9.551, 7.928], [4.786, 0.064, 7.958], [4.823, 6.344, 7.957], [4.803, 3.204, 8.029], [6.399, 9.612, 9.069], [3.212, 6.408, 9.069], [3.119, 3.198, 9.081], [0.079, 3.21, 9.077], [3.174, -0.003, 9.103], [0.024, 6.414, 9.104], [0.346, 1.601, 10.164], [2.857, 4.806, 10.168], [3.552, 8.003, 10.197], [6.055, 8.019, 10.202], [2.736, 1.598, 10.22], [0.459, 4.809, 10.218], [5.458, 1.101, 12.109], [4.145, 5.31, 12.126], [5.96, 3.683, 12.148], [3.634, 2.734, 12.16], [2.489, 7.207, 12.162], [4.798, 8.027, 12.159], [0.702, 8.825, 12.18], [3.089, 0.181, 12.197], [0.086, 6.258, 12.198], [1.847, 4.547, 12.23], [1.333, 1.885, 12.24], [4.593, 9.475, 14.18], [4.0, 6.806, 14.187], [5.159, 2.465, 14.185], [3.391, 4.182, 14.225], [2.246, 8.587, 14.222], [5.717, 5.072, 14.225], [1.659, 5.988, 14.219], [0.501, 0.686, 14.231], [1.07, 3.331, 14.24], [6.303, 7.697, 14.244], [2.817, 1.59, 14.265], [4.347, 1.267, 16.253], [2.013, 0.382, 16.288], [6.086, 9.13, 16.272], [4.922, 3.872, 16.262], [2.585, 3.012, 16.295], [0.262, 2.127, 16.263], [5.502, 6.502, 16.277], [3.178, 5.63, 16.25], [0.843, 4.768, 16.263], [3.767, 8.255, 16.235], [1.428, 7.389, 16.273], [4.11, 2.68, 18.323], [1.782, 1.801, 18.332], [5.866, 0.944, 18.319], [4.694, 5.298, 18.311], [2.365, 4.445, 18.316], [6.446, 3.555, 18.304], [5.282, 7.938, 18.313], [2.956, 7.06, 18.293], [0.613, 6.187, 18.323], [3.541, 0.066, 18.306], [1.201, 8.807, 18.329], [3.882, 4.105, 20.366], [1.562, 3.231, 20.349], [5.632, 2.366, 20.37], [4.479, 6.732, 20.342], [2.137, 5.88, 20.352], [6.208, 4.968, 20.358], [5.063, 9.373, 20.364], [2.728, 8.484, 20.348], [0.391, 7.621, 20.375], [3.302, 1.473, 20.383], [0.976, 0.608, 20.395]]}, "structure_relaxed_in_r2scan": {"lattice_angstrom": [[6.409, 0.0, 0.0], [0.0, 9.614, 0.0], [-0.047, 0.841, 36.641]], "species": ["Cu", "Cu", "Cu", "Cu", "Cu", "Cu", "Cu", "Cu", "Cu", "Cu", "Cu", "Cu", "Cu", "Cu", "Cu", "Cu", "Cu", "Cu", "Cu", "Cu", "Cu", "Cu", "P", "P", "P", "P", "P", "P", "B", "B", "B", "B", "B", "B", "P", "P", "P", "P", "P", "P", "B", "B", "B", "B", "B", "B", "P", "P", "P", "P", "P", "P", "B", "B", "B", "B", "B", "B", "P", "P", "P", "P", "P", "P", "B", "B", "B", "B", "B", "B", "P", "P", "P", "P", "P", "P", "B", "B", "B", "B", "B", "B", "P", "P", "P", "P", "P", "P", "B", "B", "B", "B", "B", "B", "P", "P", "P", "P", "P", "P", "B", "B", "B", "B", "B", "B", "P", "P", "P", "P", "P", "P", "B", "B", "B", "B", "B", "B", "P", "P", "P", "P", "P", "P", "B", "B", "B", "B", "B", "B", "P", "P", "P", "P", "P", "P", "Cu", "Cu", "Cu", "Cu", "Cu", "Cu", "Cu", "Cu", "Cu", "Cu", "Cu", "Cu", "Cu", "Cu", "Cu", "Cu", "Cu", "Cu", "Cu", "Cu", "Cu", "Cu", "Cu", "Cu", "Cu", "Cu", "Cu", "Cu", "Cu", "Cu", "Cu", "Cu", "Cu", "Cu", "Cu", "Cu", "Cu", "Cu", "Cu", "Cu", "Cu", "Cu", "Cu", "Cu", "Cu", "Cu", "Cu", "Cu", "Cu", "Cu", "Cu", "Cu", "Cu", "Cu", "Cu"], "cartesian_positions_angstrom": [[4.316, 7.333, -14.26], [1.38, 3.807, -14.252], [3.703, 4.691, -14.252], [0.812, 1.207, -14.212], [6.061, 5.562, -14.224], [3.142, 2.036, -14.214], [1.981, 6.485, -14.192], [4.887, 0.35, -14.171], [0.216, 8.179, -14.159], [2.548, 9.018, -14.147], [5.462, 2.912, -14.164], [2.931, 3.458, -12.247], [1.217, 5.223, -12.223], [3.519, 6.155, -12.255], [5.23, 4.384, -12.209], [4.129, 8.7, -12.19], [2.338, 0.899, -12.171], [0.024, 0.014, -12.172], [0.656, 2.648, -12.154], [5.796, 6.943, -12.141], [1.719, 7.793, -11.877], [4.719, 1.816, -11.883], [1.605, 9.494, -10.275], [4.796, 0.112, -10.28], [1.592, 3.674, -10.19], [4.808, 5.949, -10.183], [1.589, 6.101, -10.134], [4.811, 3.522, -10.13], [-0.003, 9.617, -9.151], [3.202, 9.616, -9.135], [3.216, 6.318, -9.053], [3.182, 3.302, -9.056], [6.392, 6.329, -9.04], [0.011, 3.29, -9.042], [3.223, 7.995, -8.001], [0.016, 1.617, -8.003], [3.186, 1.625, -8.003], [6.388, 8.002, -8.002], [3.203, 4.809, -7.828], [6.407, 4.809, -7.826], [1.602, 8.0, -6.859], [4.806, 1.617, -6.857], [4.806, 8.001, -6.832], [1.602, 1.616, -6.836], [1.602, 4.81, -6.725], [4.805, 4.807, -6.724], [1.6, 3.188, -5.652], [1.601, 6.431, -5.658], [1.603, -0.001, -5.711], [4.806, 3.186, -5.656], [4.806, 6.427, -5.65], [4.806, 0.004, -5.708], [3.204, 0.0, -4.556], [3.204, 3.193, -4.524], [3.202, 6.421, -4.523], [6.41, 0.0, -4.556], [6.408, 3.194, -4.523], [6.41, 6.42, -4.523], [3.205, 1.602, -3.399], [3.205, 4.807, -3.399], [3.205, 8.012, -3.399], [6.409, 1.602, -3.399], [6.409, 4.807, -3.399], [6.409, 8.012, -3.399], [4.807, 8.012, -2.266], [4.807, 1.602, -2.266], [4.807, 4.807, -2.266], [1.602, 8.012, -2.266], [1.602, 1.602, -2.266], [1.602, 4.807, -2.266], [4.807, 9.614, -1.133], [4.807, 3.205, -1.133], [4.807, 6.409, -1.133], [1.602, 9.614, -1.133], [1.602, 3.205, -1.133], [1.602, 6.409, -1.133], [0.0, 6.409, 0.0], [0.0, 0.0, 0.0], [0.0, 3.205, 0.0], [3.205, 6.409, 0.0], [3.205, 0.0, 0.0], [3.205, 3.205, 0.0], [0.0, 8.012, 1.133], [0.0, 1.602, 1.133], [0.0, 4.807, 1.133], [3.205, 8.012, 1.133], [3.205, 1.602, 1.133], [3.205, 4.807, 1.133], [1.602, 4.807, 2.266], [1.602, 8.012, 2.266], [1.602, 1.602, 2.266], [4.807, 4.807, 2.266], [4.807, 8.012, 2.266], [4.807, 1.602, 2.266], [1.602, 6.409, 3.399], [1.602, 0.0, 3.399], [1.602, 3.205, 3.399], [4.807, 6.409, 3.399], [4.807, 0.0, 3.399], [4.807, 3.205, 3.399], [3.203, 3.208, 4.536], [3.215, 6.408, 4.534], [3.215, -0.003, 4.536], [0.002, 3.206, 4.536], [-0.011, 6.409, 4.536], [-0.01, -0.003, 4.535], [3.213, 4.81, 5.671], [3.223, 8.008, 5.671], [3.21, 1.603, 5.665], [-0.002, 4.807, 5.671], [-0.014, 8.01, 5.671], [-0.006, 1.6, 5.666], [1.604, 8.011, 6.76], [1.606, 4.829, 6.791], [1.602, 1.575, 6.784], [4.806, 1.62, 6.818], [4.81, 4.782, 6.823], [4.809, 8.012, 6.856], [1.604, 3.2, 7.859], [1.613, 6.461, 7.92], [1.598, 9.561, 7.918], [4.791, 0.05, 7.969], [4.83, 6.357, 7.965], [4.809, 3.198, 8.009], [6.416, 9.606, 9.069], [3.208, 6.408, 9.066], [3.13, 3.192, 9.074], [0.08, 3.211, 9.073], [3.168, -0.009, 9.107], [0.042, 6.41, 9.11], [0.331, 1.598, 10.157], [2.887, 4.806, 10.16], [3.457, 7.994, 10.202], [6.167, 8.022, 10.211], [2.757, 1.6, 10.219], [0.45, 4.802, 10.217], [5.45, 1.116, 12.11], [4.143, 5.325, 12.133], [5.951, 3.694, 12.171], [3.633, 2.75, 12.187], [2.461, 7.216, 12.172], [4.795, 8.034, 12.079], [0.706, 8.85, 12.208], [3.091, 0.201, 12.209], [0.076, 6.261, 12.213], [1.842, 4.559, 12.204], [1.332, 1.9, 12.223], [4.599, 9.473, 14.163], [4.002, 6.825, 14.159], [5.153, 2.476, 14.208], [3.387, 4.187, 14.229], [2.241, 8.608, 14.24], [5.703, 5.086, 14.244], [1.662, 5.995, 14.222], [0.497, 0.697, 14.228], [1.069, 3.342, 14.224], [6.299, 7.699, 14.243], [2.81, 1.596, 14.274], [4.343, 1.265, 16.261], [2.014, 0.394, 16.305], [6.09, 9.134, 16.279], [4.919, 3.88, 16.279], [2.587, 3.021, 16.309], [0.264, 2.136, 16.267], [5.505, 6.514, 16.287], [3.182, 5.64, 16.252], [0.839, 4.769, 16.269], [3.768, 8.255, 16.237], [1.428, 7.394, 16.287], [4.112, 2.679, 18.329], [1.783, 1.806, 18.347], [5.868, 0.945, 18.327], [4.695, 5.304, 18.321], [2.367, 4.452, 18.329], [6.447, 3.558, 18.323], [5.282, 7.936, 18.33], [2.954, 7.061, 18.315], [0.616, 6.19, 18.329], [3.542, 0.061, 18.316], [1.202, 8.813, 18.343], [3.885, 4.097, 20.374], [1.562, 3.229, 20.37], [5.633, 2.362, 20.387], [4.475, 6.728, 20.365], [2.134, 5.872, 20.379], [6.21, 4.97, 20.372], [5.066, 9.369, 20.377], [2.73, 8.483, 20.369], [0.398, 7.616, 20.386], [3.306, 1.465, 20.387], [0.977, 0.606, 20.412]]}}], "notes_on_the_results": {"notes": ["in cells 1 and 2 the two interfaces together are rich in the semiconductor's anions, as the search could choose among a face's endings and add atoms; a real contact with fewer to draw on could have another barrier", "the search could add or remove atoms at the chemical potentials given, as if from a reservoir, and the interface energy includes what that gained; had the two crystals been their only source, with pure elements left over, the same cells would give 1.73 J/m², or less if those elements reacted in turn"]}, "run_times": ["structure search with the learned potential PET-MAD, 5 runs (148 to 197 atoms): 1,012 to 1,187 s each on 16 vCPUs (AMD EPYC, Intel Xeon).", "r²SCAN relaxation in our DFT code, 2 runs (159 to 191 atoms): 130 to 310 s each on 16 vCPUs (AMD EPYC, Intel Xeon).", "r²SCAN single point in our DFT code (159 atoms): 852 s on 16 vCPUs (AMD EPYC).", "r²SCAN single point in our DFT code (191 atoms): 279 s on 16 vCPUs (AMD EPYC)."]}